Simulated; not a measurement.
{"what": "The passage of one Ru atom through graphene with a divacancy whose 4 rim atoms are replaced by N.", "series": ["Metals through graphene with a divacancy whose 4 rim atoms are replaced by N (the metal changes)", "Ru through openings in graphene (the opening changes)"], "method": "Plane-wave PAW DFT in our DFT code, with a smooth cutoff about 510 eV, Gaussian smearing of 0.05 eV, a dipole correction and a search for lower electronic states at each minimum and top. Structures, and every value that names no other method, are from r²SCAN+rVV10 on a shifted 2×2 k-mesh, at its own lattice constant. The values of HSE06+rVV10, rev-vdW-DF2, RPBE are single points at those structures, and not their own minima or saddles. HSE06's rVV10 has our DFT code's own fitted damping. RPBE has no dispersion. Each value under energies includes the change that r²SCAN+rVV10 gave on a shifted 4×4 k-mesh. The periodic cell is neutral, with one guest, and the sheet free-standing, with no substrate, metal film or field. Energies are static, with no zero-point or thermal terms, and with collinear spin and no spin–orbit coupling.", "search": "The learned potential PET-MAD-S 1.6 proposed the structures: it dropped the atom on up to ten spots of each face (or of one, where they're alike) and put it at 16 random places in the sheet, all within 2.5 Å of the defect's middle. The minima and tops given here were then relaxed in r²SCAN+rVV10, with every atom free and the cell fixed, the tops by a climbing elastic band. The atom was also dropped into the widest channel in r²SCAN+rVV10 itself. The path is the lowest over all those hops, which may be joined through copies by symmetry. Hops that looked far lower than the highest weren't climbed. No path was tried on which the atom stays behind in place of one of the sheet's, so a lower route may exist.", "lab_check": "The barriers are unchecked, as we found no measured one for a metal's passage through a known opening. Against related measurements, mostly on supported sheets or bulk crystals, r²SCAN+rVV10 missed two of our marks. Taking a top under the free atom's energy plus 0.3 eV as passable, it gave 4 of 5 reported outcomes (3 of them inferred with DFT's help), but not the only one that was blocked, Au at bilayer silica. For K on graphene it gave a binding 46% (0.46 eV) stronger, and a height just over 7% lower, than those on graphite, against marks of 25% and 7%. It met our marks on 6 bond lengths in graphene's holes (1.2% off on average; 4 are EXAFS fits of N-doped carbon powders) and on adatoms' sites and magnetism (5 of 6 right, but not Co's site).", "known_errors": "The search can miss a lower path or minimum. A second one, with other random starts and twice the effort, moved 5 of 58 random cases' barriers by over 0.1 eV: one down by 0.4 eV (53%), and four up by 8 to 14%. Another learned potential led DFT to a barrier over 0.1 eV lower in 2 of 27 (by 4 to 5%), and to such a deeper minimum in 1 of 28 (by 7% of its binding). Cells about twice as large moved 10 barriers by 0.05 eV on average (1.5% of their mean, but 45% of the smallest), and their binding energies by up to 7%, though the cases that depend most on the k-mesh weren't among them. In 4 cases VASP, on the same structures, differed by up to 0.02 eV in the barrier (at most 8%) and up to 0.13 eV in the binding energy (29% of that one).", "definitions": "A minimum counts if the guest has pulled none of the sheet's atoms from its place and lies within 3.3 Å of the defect's axis, or else only where no other was found. A landing is the lowest such one that an atom dropped from that side relaxed into, which can lie within the sheet, or at which the proposed paths stopped at over 0.5 Å from the middle on that side, if the way from there has the same top. A barrier is the path's top over that landing, so it leaves out the energy to get away again afterwards. The binding energy is the free atom's and the empty sheet's, less that of the deepest minimum that counts, which needn't lie on the path. A height is over the sheet's middle plane, as that lies about the atom. The solid metal is hcp Ru.", "empty_sheet": {"cell": "C66N4", "unstrained_lattice_constant_A": 2.455, "faces_are_alike": true, "widest_straight_channel_radius_to_the_nuclei_A": 1.92, "buckling_A": 0.3, "cell_moment_muB": {"r²SCAN+rVV10": 0.0, "HSE06+rVV10": 0.0, "rev-vdW-DF2": 0.0, "RPBE": 0.0}, "work_function_of_the_upper_face_eV": 4.51, "about": "This is the lowest form that was found from starts near the plain cut. One whose atoms have hopped to other sites could be lower.", "largest_move_as_the_opening_relaxed_A": 0.17}, "free_atom_moment_muB": {"r²SCAN+rVV10": 4.0, "HSE06+rVV10": 4.0, "rev-vdW-DF2": 4.0, "RPBE": 4.0}, "outcome": "A negative barrier means that those single points put the top's structure under the landing's, so that they show no barrier at that structure. In r²SCAN+rVV10 the opening holds the atom 5.6 eV more tightly than the perfect sheet does, so getting away costs more than passing.", "energies": {"barrier_from_above_eV": {"r²SCAN+rVV10": 0.02, "HSE06+rVV10": -0.04, "rev-vdW-DF2": 0.09, "RPBE": 0.12}, "binding_energy_eV": {"r²SCAN+rVV10": 7.07, "HSE06+rVV10": 6.92, "rev-vdW-DF2": 7.29, "RPBE": 5.88}, "top_over_the_free_atom_eV": {"r²SCAN+rVV10": -7.05, "HSE06+rVV10": -6.96, "rev-vdW-DF2": -7.2, "RPBE": -5.77}, "deepest_minimum_over_the_solid_metal_eV": {"r²SCAN+rVV10": -0.39}, "top_over_the_solid_metal_eV": {"r²SCAN+rVV10": -0.37}, "deepest_minimum_over_an_adatom_on_the_perfect_sheet_eV": {"r²SCAN+rVV10": -5.63, "HSE06+rVV10": -5.56, "rev-vdW-DF2": -5.47, "RPBE": -4.96}, "top_over_an_adatom_on_the_perfect_sheet_eV": {"r²SCAN+rVV10": -5.61, "HSE06+rVV10": -5.6, "rev-vdW-DF2": -5.38, "RPBE": -4.85}}, "agreement": {"barrier_from_above": "The 4 functionals span 0.16 eV, and differ in sign.", "binding_energy": "The 4 functionals span 1.41 eV (20% of r²SCAN+rVV10's value), and agree on the sign.", "top_over_the_free_atom": "The 4 functionals span 1.43 eV (20% of r²SCAN+rVV10's value), and agree on the sign."}, "landing_from_above": {"height_A": 0.3, "nearest_neighbours_A": {"N": [1.96, 1.96, 1.96, 1.96]}, "guest_hirshfeld_moment_muB": 1.63, "guest_bader_charge_e": 1.14, "largest_move_of_a_sheet_atom_A": 0.35, "cell_moment_muB": {"r²SCAN+rVV10": 2.0, "HSE06+rVV10": 2.0, "rev-vdW-DF2": 1.9, "RPBE": 2.0}, "work_function_of_the_upper_face_eV": 4.12}, "top_of_the_path": {"height_A": 0.0, "nearest_neighbours_A": {"N": [1.95, 1.95, 1.95, 1.95]}, "guest_hirshfeld_moment_muB": 1.67, "guest_bader_charge_e": 1.17, "largest_move_of_a_sheet_atom_A": 0.17, "cell_moment_muB": {"r²SCAN+rVV10": 2.0, "HSE06+rVV10": 2.0, "rev-vdW-DF2": 1.3, "RPBE": 1.99}, "work_function_of_the_upper_face_eV": 4.11, "energy_of_bending_the_sheet_alone_eV": 0.83}, "path": {"about": "From above to below, in r²SCAN+rVV10, without the finer mesh. Energies count from the landing from above, and the images' include the smearing's entropy.", "steps": [{"minimum_eV": 0.0, "height_A": 0.3, "nearest_neighbours_A": {"N": [1.96, 1.96, 1.96, 1.96]}}, {"hop": "climbed", "top_eV": 0.02, "images_height_A": [0.3, 0.19, 0.0, -0.19, -0.3], "images_eV": [0.0, 0.01, 0.02, 0.01, 0.0], "images_cell_moment_muB": [2.0, 2.0, 2.0, 2.0, 2.0]}, {"minimum_eV": 0.0, "height_A": -0.3, "nearest_neighbours_A": {"N": [1.96, 1.96, 1.96, 1.96]}}], "crosses_this_far_from_the_axis_A": 0.0}, "structures": {"about": "Cartesian positions in Å, from r²SCAN+rVV10, of the guest and of 24 of the sheet's atoms about its way.", "cell": [[14.728, 0.0, 0.0], [-7.364, 12.755, 0.0], [0.0, 0.0, 14.0]], "empty": ["C -1.75 2.47 -0.07", "N -0.57 1.83 -0.15", "C -1.82 3.90 -0.04", "C 1.82 -3.90 0.04", "N 0.57 -1.83 0.15", "C 1.75 -2.47 0.06", "N 1.87 0.43 -0.15", "C 3.02 -0.27 -0.07", "C 0.58 2.49 -0.12", "C 1.87 1.75 -0.12", "C -0.60 4.62 -0.04", "C 0.62 3.91 -0.06", "C 2.99 -1.72 0.00", "C 4.29 0.38 -0.04", "C 3.08 2.50 -0.06", "C -4.29 -0.38 0.04", "C -3.08 -2.50 0.06", "C -3.02 0.27 0.06", "N -1.87 -0.43 0.15", "C -2.99 1.72 0.00", "C -0.62 -3.91 0.06", "C 0.60 -4.62 0.04", "C -1.87 -1.75 0.12", "C -0.58 -2.49 0.12"], "landing_from_above": ["Ru 0.00 0.00 0.42", "C -1.74 2.48 0.12", "N -0.51 1.88 0.19", "C -1.80 3.90 0.03", "C 1.80 -3.90 0.06", "N 0.51 -1.88 0.23", "C 1.74 -2.48 0.14", "N 1.88 0.50 0.19", "C 3.02 -0.27 0.12", "C 0.66 2.58 0.06", "C 1.90 1.86 0.06", "C -0.60 4.64 -0.03", "C 0.65 3.96 -0.05", "C 2.97 -1.71 0.13", "C 4.28 0.39 0.03", "C 3.11 2.54 -0.05", "C -4.28 -0.39 0.06", "C -3.11 -2.54 0.00", "C -3.02 0.27 0.14", "N -1.88 -0.50 0.23", "C -2.97 1.71 0.13", "C -0.65 -3.96 0.00", "C 0.60 -4.64 0.00", "C -1.90 -1.86 0.11", "C -0.66 -2.58 0.11"], "top_of_the_path": ["Ru 0.00 0.00 0.00", "C -1.75 2.48 0.00", "N -0.51 1.88 0.00", "C -1.81 3.90 0.00", "C 1.81 -3.90 0.00", "N 0.51 -1.88 0.00", "C 1.75 -2.48 0.00", "N 1.89 0.50 0.00", "C 3.02 -0.27 0.00", "C 0.66 2.58 0.00", "C 1.90 1.87 0.00", "C -0.60 4.64 0.00", "C 0.65 3.97 0.00", "C 2.97 -1.71 0.00", "C 4.28 0.39 0.00", "C 3.11 2.54 0.00", "C -4.28 -0.39 0.00", "C -3.11 -2.54 0.00", "C -3.02 0.27 0.00", "N -1.89 -0.50 0.00", "C -2.97 1.71 0.00", "C -0.65 -3.97 0.00", "C 0.60 -4.64 0.00", "C -1.90 -1.87 0.00", "C -0.66 -2.58 0.00"]}, "run_times": ["relaxation with r²SCAN+rVV10 in our DFT code (2 atoms): 4 s on 8 vCPUs (AMD EPYC).", "starting structures, relaxed by the learned potential PET-MAD-S 1.6 (70 atoms): 80 s on 4 vCPUs (AMD EPYC).", "r²SCAN+rVV10 relaxations in our DFT code, with searches for lower electronic states, 8 runs (70 to 71 atoms): 123 to 305 s each on 16 vCPUs (AMD EPYC).", "a search for resting places and paths, by the learned potential PET-MAD-S 1.6 (71 atoms): 126 s on 8 vCPUs (AMD EPYC).", "r²SCAN+rVV10 climbing elastic band in our DFT code, with a search for lower electronic states at its top (71 atoms): 416 s on 16 vCPUs (AMD EPYC).", "single points in our DFT code, with searches for lower electronic states, by r²SCAN+rVV10, rev-vdW-DF2, RPBE, 4 runs (1 to 71 atoms): 44 to 396 s each on 16 vCPUs (AMD EPYC).", "HSE06+rVV10 single point in our DFT code, started from r²SCAN+rVV10's, with searches for lower electronic states, 4 runs (1 to 71 atoms): 16 to 43 s each on one H200.", "single points in our DFT code, with searches for lower electronic states, by r²SCAN+rVV10 (70 atoms): 94 s on 16 vCPUs (AMD EPYC).", "r²SCAN+rVV10 relaxation of the solid metal in our DFT code (2 atoms): 12 s on 8 vCPUs (AMD EPYC)."]}